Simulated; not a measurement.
{"formula": "CsLa2CuSeS3", "space_group": "Cmcm", "property": "relaxed structure and formation energy", "method": {"name": "r²SCAN+rVV10", "program": "dft"}, "notes": ["A learned potential took the relaxation's first steps, and DFT finished it. No distortion of lower symmetry was looked for, except any that an order of spins or orbitals brings, so the crystal may be unstable against one.", "The hull is built from a list of measured and predicted phases of these elements, in the same method. Most of those were relaxed by a learned potential and then loosely by DFT, which in a few left the potential's cell as it was.", "In our tests the cohesive energies of 22 transition metals missed by 0.4 eV per atom on average, and a compound carries its elements' errors in proportion.", "A label such as S1 counts that element's sites, in the structure's order.", "Our list of phases has no other structure of this formula, so none was compared.", "r²SCAN+rVV10 puts Cu's and Ag's filled d levels too high, so such a compound's gap is typically 0.6 to 1.1 eV too narrow, and can close."], "structure": {"cell": {"a": 4.207, "b": 14.701, "c": 14.278}, "sites": [["Cs", "4c", 0, 0.1112, 0.25], ["La", "8f", 0, 0.366, 0.0552], ["Cu", "4c", 0, 0.8307, 0.25], ["Se", "4c", 0, 0.4236, 0.25], ["S", "4a", 0, 0, 0], ["S", "8f", 0, 0.254, 0.6115]], "relaxed_in": "r²SCAN+rVV10", "before_relaxation": {"source": "a calculated one from the Open Quantum Materials Database", "space_group": "Cmcm", "cell": {"a": 4.225, "b": 14.765, "c": 14.412}, "sites": [["Cs", "4c", 0, 0.11, 0.25], ["La", "8f", 0, 0.3658, 0.0555], ["Cu", "4c", 0, 0.8287, 0.25], ["Se", "4c", 0, 0.4219, 0.25], ["S", "4a", 0, 0, 0], ["S", "8f", 0, 0.2543, 0.61]]}}, "values": {"formation_energy_eV_per_atom": -1.931, "energy_above_hull_meV_per_atom": 6, "cohesive_energy_eV_per_atom": 5.09, "band_gap_eV": 1.18, "gap_is_direct": false, "least_direct_gap_eV": 1.21, "density_g_per_cm3": 4.89, "volume_Å3_per_atom": 27.59, "magnetic_order": "none", "dimensions_of_bonding": 3, "is_polar": false, "nearest_neighbours_Å": {"Cu–S": 2.34, "Cu–Se": 2.51, "La–S": 2.86, "Cs–Se": 3.47}, "neighbours": {"Cs": "2 Se at 3.47 Å, 6 S (4 at 3.50 and 2 at 3.93 Å) and 2 Cu at 3.85 Å", "La": "5 S (2 at 2.86, 1 at 2.89 and 2 at 2.99 Å) and 1 Se at 2.91 Å [LaS₅Se octahedron, angles 83 to 99°]", "Cu": "2 S at 2.34 Å and 2 Se at 2.51 Å [CuS₂Se₂ tetrahedron, angles 107 to 116°]", "Se": "2 Cu at 2.51 Å (114° apart), 2 La at 2.91 Å and 2 Cs at 3.47 Å", "S1": "4 La at 2.99 Å and 2 Cs at 3.93 Å", "S2": "1 Cu at 2.34 Å, 3 La (2 at 2.86 and 1 at 2.89 Å) and 2 Cs at 3.50 Å"}, "shortest_distances_of_other_pairs_Å": {"La–Cu": 3.53}, "lowest_mixture_of_other_formulas": [{"formula": "CsLa2CuS4", "space_group": "Cmcm", "share_of_atoms": 0.5, "formation_energy_eV_per_atom": -1.967, "structure_is_from": "OQMD"}, {"formula": "CsLaSe2", "space_group": "R-3m", "share_of_atoms": 0.25, "formation_energy_eV_per_atom": -2.095, "structure_is_by_analogy": true}, {"formula": "LaCuS2", "space_group": "Pnma", "share_of_atoms": 0.25, "formation_energy_eV_per_atom": -1.718, "structure_is_from": "our own calculations"}], "energy_above_that_mixture_meV_per_atom": 6}, "notes_on_the_results": {"notes": ["Through its 1 Se and 5 S, La shares edges with 5 La and 2 Cu, and corners with 3 La (La–Se/S–La 146 to 180°) and 1 Cu. Through its 2 Se and 2 S, Cu shares edges with 4 La, and corners with 2 La and 2 Cu (Cu–Se–Cu 114°). That count leaves out Cs.", "The formation energy is relative to bcc Cs, double hcp La, fcc Cu, trigonal Se and orthorhombic S₈.", "No moments survive from a start with parallel spins.", "The band gap is indirect, from Γ to the zone-boundary point k = (0, 1, 0). The least direct gap lies at the zone-boundary point k = (0, 1, 0). Here k is in the reciprocal axes of the conventional cell."], "on_the_method": {"known_error": "On compounds with a large volume per atom in our tests, it missed measured formation enthalpies by 0.06 eV per atom and volumes by 1.7% on average. Its competing phases and elements may have used any of our builds. Put on one zero, their energies agreed within 0.13 meV per atom in nine of ten, but about one magnetic run in fifty ended in another state."}}, "run_times": {"relaxation_and_ground_state": ["The learned potential PET-MAD, first guess at the structure, which DFT may not use (16 atoms): 16 s on 4 vCPUs (AMD EPYC).", "r²SCAN+rVV10 single point (16 atoms, 24 k-points, spin-polarised): 51 s on 4 vCPUs (Intel Xeon).", "r²SCAN+rVV10 single point (16 atoms, 96 k-points): 7 s on 16 vCPUs (AMD EPYC).", "r²SCAN+rVV10 relaxation (16 atoms, 24 k-points, 5 steps): 7 s on 16 vCPUs (AMD EPYC).", "r²SCAN+rVV10 single point with band energies, 2 runs (16 atoms, 24 k-points): 6 s (bands at 24 k-points) and 13 s (bands at 60 k-points) on 16 vCPUs (AMD EPYC).", "r²SCAN+rVV10 single point with band energies (16 atoms, 24 k-points, bands at 9 k-points): 35 s on 4 vCPUs (Intel Xeon).", "Together these used 16 vCPU-minutes."]}}